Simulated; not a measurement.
{"formula": "In7GaO12", "space_group": "C2/c", "property": "point defect", "of": {"defect": "Ga vacancy"}, "method": {"name": "r²SCAN supercell at one k-point, searched from several starting structures in PBEsol, corrected for its size, and set against HSE06's band edges", "program": "VASP 6.6.1, with our DFT code for the band edges and the permittivity, and pydefect 0.10.1 for the correction", "known_error": "This sort of defect wasn't checked systematically, but donors' levels deeper than 0.1 eV were 0.4 eV from measured ones on average, and anion vacancies' 0.6 eV; formation energies were 0.5 eV off for Schottky and Frenkel pairs, nearly all in halides, and a like calculation of neutral oxygen vacancies was 0.8 eV off."}, "notes": ["Charges from +3 to −3 were calculated, in a supercell of 80 atoms whose images lie 10.0 Å apart. There, at one mean-value k-point, away from Γ, VASP relaxed 62 defect structures with PBEsol, and then, with r²SCAN, the best at each charge that the defect held. A relaxation stops, often at its first step in the second functional, once it is predicted to gain under 4 meV more in the first or 8 meV in the second, and that gain is counted. One that runs out of steps may have up to 50 meV left. The size correction (after Kumagai and Oba) uses a static permittivity of 10.8 to 11.0 by axis.", "At a charge of −1 or above, the vacancy's holes can bond the anions around it in many ways. So further starting structures brought those anions together, or moved one towards the empty site. The most promising new structures, if any, were also relaxed in r²SCAN, and count where it finds them clearly lower. A still lower one isn't ruled out.", "O₂ is taken as no richer than at 1000 K and 1 bar, and all else is at 0 K.", "The remaining notes are on the crystal's structure and ground state.", "The gap of an oxide of Zn, Cd, In or tetravalent Sn in r²SCAN is often half the real one."], "caution": "Some of these results are doubtful; see the notes after them.", "values": {"host_band_gap_eV": 2.66, "stable_charges": null, "transition_levels": [{"charges": "+2/+1", "above_valence_band_eV": 0.8, "below_conduction_band_eV": 1.86}, {"charges": "+1/-2", "above_valence_band_eV": null, "below_conduction_band_eV": null}, {"charges": "-2/-3", "above_valence_band_eV": null, "below_conduction_band_eV": null}], "formation_energy_with_fermi_level_at_valence_band_top_eV": {"+2": 4.01, "+1": 4.81, "0": 6.38, "-2": null, "-3": null}, "formation_energy_with_fermi_level_in_mid_gap_eV": 6.14, "growth_for_these_energies": {"favours_the_defect": "most", "chemical_potentials_from_elements_at_0_K_eV": {"Ga": -3.58}, "in_equilibrium_with": ["the phases into which the crystal would decompose, in its place", "O₂ gas at 1000 K and 1 bar", "solid In₂O₃ from the Materials Project", "solid InGaO₃ from the Materials Project"]}, "opposite_growth": {"chemical_potentials_from_elements_at_0_K_eV": {"Ga": -0.63}, "in_equilibrium_with": ["the phases into which the crystal would decompose, in its place", "solid In₂O₃ from the Materials Project", "solid InGaO₃ from the Materials Project", "solid InO from Alexandria"], "adds_to_formation_energy_eV": 2.95}, "unpaired_electrons": {"+2": 1, "+1": 2, "-2": null, "-3": null}}, "structure": {"cell": {"a": 14.171, "b": 10.045, "c": 10.043, "beta": 134.84}, "sites": [["In", "4a", 0, 0, 0], ["In", "4e", 0, 0.2204, 0.25], ["In", "4e", 0, 0.7093, 0.25], ["In", "8f", 0.2148, 0.2512, 0.7178], ["In", "8f", 0.2446, 0.4973, 0.5299], ["Ga", "4b", 0, 0.5, 0], ["O", "8f", 0.0841, 0.3729, 0.4545], ["O", "8f", 0.098, 0.1341, 0.7419], ["O", "8f", 0.1269, 0.3665, 0.0392], ["O", "8f", 0.1336, 0.4155, 0.7617], ["O", "8f", 0.1346, 0.1396, 0.2293], ["O", "8f", 0.1398, 0.0983, 0.5065]], "relaxed_in": "r²SCAN", "starting_structure": "an ordered model of a disordered alloy, made by putting other elements into a structure from the Materials Project or the Crystallography Open Database and relaxing it with the learned potential PET-OMat"}, "ground_state": {"method": "r²SCAN", "program": "our DFT code", "energy_above_hull_meV_per_atom": 19, "magnetic_order": "none"}, "notes_on_the_results": {"notes": ["Aligned by the mean electrostatic potential, HSE06's valence-band top lies 0.73 eV below r²SCAN's, and its conduction-band bottom 0.22 eV above r²SCAN's, whose gap is 1.71 eV with the supercell's settings. Unless it is said below, a deep level stays put while those edges move, so its depth changes by that edge's shift.", "At a charge of −3, its 6 nearest O (at first 2.01 to 2.05 Å away) move about 0.4 Å outwards. At a charge of −2, with one unpaired electron and 58% of the atoms' spin on four O, its 6 nearest O (at first 2.01 to 2.05 Å away) move about 0.35 Å outwards. At a charge of +1, with two unpaired electrons and 80% of the atoms' spin on two O, one O atom nearby moves 1.5 Å towards the site, and then has 1 O at 1.25 Å. At a charge of +2, with one unpaired electron and 77% of the atoms' spin on three O, one O atom nearby moves 1.9 Å, into the empty site, and then has 2 O at 1.35 to 1.41 Å.", "These energies put the crystal 19 meV per atom above its competing phases of other formulas, which is within the functional's error, so it is taken as level with them, which narrows the chemical potentials' range or fixes them.", "This method gives each carrier all of its band edge's move from r²SCAN to HSE06, or none of it, though a carrier may really take a part. Carriers that several atoms near the defect share are given none, which may leave the calculated state too low at a charge of +3, +2, −1 and −2. So the energy at a charge of +3, −1 or −2 turns on that, and isn't settled. That leaves the list of stable charges and the levels (+1/−2) and (−2/−3) unsettled.", "With the Fermi level at the conduction-band bottom, In on Ga's site and a distant vacancy of In together seem to cost less, so there this vacancy may turn into such a pair.", "These numbers aren't settled, and are only for information. The charges that came out stable are +2, +1, −2 and −3. With the Fermi level at the valence-band top, the formation energy came out at 4.05 eV at a charge of +3, 7.92 eV at −1 and 9.43 eV at −2. Counted from the valence-band top, the runs put the level (+1/−2) at 1.54 eV and the level (−2/−3) at 1.93 eV.", "The size correction reaches 2.2 eV, so the energy at a charge of −3 is less sure. Each charge's spin was chosen at a k-point that splits degenerate levels, and in PBEsol unless another came close there, so a higher one may be the true one. Only the nearest neighbours are listed, so longer bonds may be left out. HSE06 often makes so wide a gap too narrow, by a few tenths of an eV or, in the widest, by over 2 eV, so levels may lie further from one edge or both than is given, and one just inside the true gap may be missed. The edges' error also passes into the formation energies of charged states, and of those with a shallow or localised carrier.", "Separate calculations, on this crystal or similar ones, suggest that, at a charge of 0, −2 or −3, the vacancy may have a lower structure than this search found, in which an atom of another element has left its own site for the empty one. So the values that this is estimated to change most aren't given, and others may be off by some tenths of an eV. The other values and notes are for the structures that were found, which may persist behind a barrier that wasn't calculated."]}, "run_times": {"this_property": ["Our DFT code, r²SCAN single point (40 atoms, 24 k-points): 13 s on 4 vCPUs (AMD EPYC).", "Our DFT code, HSE06 single point with band energies (40 atoms, 3×3×3 k-mesh, bands at 3 k-points): 5.2 min on 32 vCPUs (AMD EPYC).", "Our DFT code, r²SCAN single point with band energies (40 atoms, 32 k-points, bands at 4 k-points): 14 s on 16 vCPUs (AMD EPYC).", "Our DFT code, r²SCAN DFPT Γ-point phonons, permittivity and Born charges with their ground state (40 atoms, 3×3×3 k-mesh, further k-points of its own for the field's response): 6.8 min on 16 vCPUs (AMD EPYC).", "pydefect, finite-size charge corrections, 69 runs: 1 to 5 s each on 4 vCPUs, summing to 2.9 min.", "Its runs, timed or not, include those on the perfect crystal, and any on an element, but not those behind its hull of competing phases."]}}